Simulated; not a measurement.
{"material": "monolayer HfS₂ on Hf(0001)", "family": "contacts to monolayer semiconductors", "design": {"channel": "HfS2", "contact": "Hf", "face": null}, "system": "monolayer HfS₂ on Hf(0001)", "channel": "HfS₂", "contact": "Hf", "contact_structure": "hcp", "contact_face": "(0001)", "method": "One unstrained sheet on a slab of the contact, relaxed in r²SCAN+rVV10 by our DFT code, with 0.1 eV of Gaussian smearing, from a structure that the learned potential PET-MAD had chosen and relaxed. The free sheet's HSE06 band edges, with spin–orbit shifts from r²SCAN in VASP, are placed by the electrostatic potential at the sheet's innermost atoms. The values are the cells' weighted mean.", "check_against_measurements": {"summary": "Against published spectra of 18 monolayers on clean conductors (such as those of Bruix et al.), hole barriers were 0.20 eV off (root mean square, and 0.64 at worst), and the change from one channel to another 0.13 eV off, while three monolayer transistors' electron barriers (Xing et al. and Liu et al.) were 0.16 to 0.63 eV under the calculated ones. The change from one contact to another is much less sure: in those spectra it was 0.23 eV off, no better than predicting no change (0.20), and in devices, mostly of thicker flakes that were calculated as one sheet, it was 0.34 eV off against 0.42, a gain that rests on one laboratory's series, with only 5 of 14 large calculated changes measured at half their size or more. One more measured contact gave no result, as its relaxation didn't settle. A later comparison, with one spectrum each of MoSSe, WSSe, PtTe₂, phosphorene, arsenene and PbI₂ (such as that of Sakano et al.), was worse: their hole barriers were 0.38 eV off (0.73 for phosphorene), and a change of channel 0.41 eV, against 0.73 for predicting none. Beyond those, only the dichalcogenides of Mo and W, PtSe₂, InSe and GaSe were compared. The other properties, the metallic compounds and most of the other contacts weren't.", "properties": {"electron barrier": {"bar": "missed, with an error of 0.23 eV in a change of contact in spectra, against 0.20 for predicting no change, though it met the bar in devices and, over all the spectra, for a change of channel", "least_change_taken_as_resolved": "0.45 eV"}, "hole barrier": {"bar": "missed, with an error of 0.23 eV in a change of contact in spectra, against 0.20 for predicting no change, though it met the bar in devices and, over all the spectra, for a change of channel", "least_change_taken_as_resolved": "0.45 eV"}}, "failed": {"a barrier's change between two contacts, against spectra": "an error in a change of 0.23 eV, against a bar of 0.40 and 0.20 for predicting no change, though it beat that against devices"}}, "limits": "This is an ideal, clean and static contact to an undoped sheet, unlike a metal that is evaporated straight onto one. The free sheet's edges are moved rigidly, which leaves out the contact's screening of the gap and the mixing of their states. Barriers read from transistors can be far lower. Only pure Fe, Co and Ni have spin, and no charge density wave is looked for, though a contact's free top layer can relax into one. The sheet can shift one thin slab's work function by up to about 0.3 eV.", "caution": "Some of these results are doubtful; see the notes after them.", "definitions": "The electron barrier is the sheet's conduction edge less the Fermi level, and the hole barrier the Fermi level less its valence edge. The spacing is between the two facing planes of atoms. The work of separation parts the two without letting either relax.", "free_sheet": {"structure": "1T", "lattice_A": [3.633, 3.633], "ionisation_energy_eV": 6.946, "electron_affinity_eV": 4.893}, "values": {"electron_barrier_eV": 0.493, "hole_barrier_eV": 1.56, "work_function_of_slab_underside_eV": 4.547, "vacuum_level_change_on_adding_sheet_eV": 0.41, "rigid_work_of_separation_J_per_m2": 2.804, "spacing_between_outer_planes_A": 1.985}, "cells": [{"contact_thickness": "4 planes", "contact_strains": [0.0059, 0.0059], "area_A2": 80.02, "weight": 0.5, "values": {"electron_barrier_eV": 0.487, "hole_barrier_eV": 1.566, "work_function_of_slab_underside_eV": 4.54, "vacuum_level_change_on_adding_sheet_eV": 0.411, "rigid_work_of_separation_J_per_m2": 2.772, "spacing_between_outer_planes_A": 1.986}, "largest_force_eV_per_A": 0.027, "structure_from_learned_potential": {"cell_A": [[-1.817, 9.439, 0.0], [-7.266, -6.293, 0.0], [0.0, 0.0, 26.504]], "symbols": ["Hf", "S", "S", "Hf", "S", "S", "Hf", "S", "S", "Hf", "S", "S", "Hf", "S", "S", "Hf", "S", "S", "Hf", "S", "S", "Hf", "Hf", "Hf", "Hf", "Hf", "Hf", "Hf", "Hf", "Hf", "Hf", "Hf", "Hf", "Hf", "Hf", "Hf", "Hf", "Hf", "Hf", "Hf", "Hf", "Hf", "Hf", "Hf", "Hf", "Hf", "Hf", "Hf", "Hf", "Hf", "Hf", "Hf", "Hf", "Hf", "Hf", "Hf", "Hf"], "positions_A": [[-10.856, 1.994, 18.208], [-11.056, 4.185, 19.45], [-9.078, 3.134, 16.801], [-12.855, 5.26, 17.862], [-12.712, 7.34, 19.283], [-11.008, 6.014, 16.44], [-9.191, 5.258, 18.191], [-9.108, 7.372, 19.498], [-7.539, 6.4, 16.465], [-10.838, 8.248, 17.852], [-10.808, 10.343, 19.45], [-8.848, 9.624, 16.472], [-5.359, 5.356, 17.856], [-5.465, 7.293, 19.504], [-3.346, 6.334, 16.448], [-7.262, 8.386, 18.123], [-7.215, 10.488, 19.504], [-5.401, 9.146, 16.474], [-9.013, 11.62, 18.209], [-9.008, 13.78, 19.446], [-7.44, 12.807, 16.443], [-1.299, 6.263, 14.46], [-3.624, 4.196, 14.864], [-0.493, 3.185, 14.437], [-6.075, 1.985, 14.432], [-3.005, 1.141, 14.456], [-0.0, 0.0, 14.355], [-5.442, -1.049, 14.64], [-4.321, 7.411, 14.434], [-6.584, 5.172, 14.459], [-7.266, -1.398, 12.012], [-2.422, 2.797, 12.012], [-6.661, -4.545, 12.012], [-4.844, 0.699, 12.012], [-1.817, -0.35, 12.012], [-7.872, 1.748, 12.012], [-4.239, -2.447, 12.012], [-3.028, 5.943, 12.012], [-5.45, 3.846, 12.012], [-1.211, 6.293, 9.412], [-3.633, 4.195, 9.412], [-0.606, 3.146, 9.412], [-6.055, 2.098, 9.412], [-3.028, 1.049, 9.412], [0.0, 0.0, 9.412], [-5.45, -1.049, 9.412], [-4.239, 7.342, 9.412], [-6.661, 5.244, 9.412], [-7.266, -1.398, 7.0], [-2.422, 2.797, 7.0], [-6.661, -4.545, 7.0], [-4.844, 0.699, 7.0], [-1.817, -0.35, 7.0], [-7.872, 1.748, 7.0], [-4.239, -2.447, 7.0], [-3.028, 5.943, 7.0], [-5.45, 3.846, 7.0]]}, "structure_after_dft": {"cell_A": [[-1.817, 9.439, 0.0], [-7.266, -6.293, 0.0], [0.0, 0.0, 26.504]], "symbols": ["Hf", "S", "S", "Hf", "S", "S", "Hf", "S", "S", "Hf", "S", "S", "Hf", "S", "S", "Hf", "S", "S", "Hf", "S", "S", "Hf", "Hf", "Hf", "Hf", "Hf", "Hf", "Hf", "Hf", "Hf", "Hf", "Hf", "Hf", "Hf", "Hf", "Hf", "Hf", "Hf", "Hf", "Hf", "Hf", "Hf", "Hf", "Hf", "Hf", "Hf", "Hf", "Hf", "Hf", "Hf", "Hf", "Hf", "Hf", "Hf", "Hf", "Hf", "Hf"], "positions_A": [[-10.802, 1.976, 18.26], [-11.133, 4.202, 19.397], [-9.085, 3.131, 16.824], [-12.952, 5.351, 17.684], [-12.716, 7.342, 19.18], [-10.941, 5.852, 16.409], [-9.236, 5.218, 18.236], [-9.128, 7.399, 19.422], [-7.587, 6.419, 16.436], [-10.87, 8.132, 17.685], [-10.784, 10.281, 19.406], [-8.815, 9.655, 16.44], [-5.244, 5.394, 17.684], [-5.484, 7.268, 19.425], [-3.232, 6.483, 16.42], [-7.268, 8.389, 18.132], [-7.187, 10.495, 19.423], [-5.395, 9.098, 16.44], [-9.028, 11.679, 18.252], [-8.964, 13.837, 19.395], [-7.633, 12.839, 16.414], [-1.31, 6.241, 14.453], [-3.633, 4.196, 14.971], [-0.543, 3.219, 14.392], [-6.022, 2.011, 14.39], [-3.027, 1.162, 14.455], [0.001, 0.007, 14.351], [-5.448, -1.048, 14.617], [-4.33, 7.358, 14.393], [-6.562, 5.187, 14.454], [-7.266, -1.398, 12.027], [-2.422, 2.797, 12.027], [-6.661, -4.545, 12.027], [-4.844, 0.699, 12.027], [-1.817, -0.35, 12.027], [-7.872, 1.748, 12.027], [-4.239, -2.447, 12.027], [-3.028, 5.943, 12.027], [-5.45, 3.846, 12.027], [-1.211, 6.293, 9.416], [-3.633, 4.195, 9.416], [-0.606, 3.146, 9.416], [-6.055, 2.098, 9.416], [-3.028, 1.049, 9.416], [0.0, 0.0, 9.416], [-5.45, -1.049, 9.416], [-4.239, 7.342, 9.416], [-6.661, 5.244, 9.416], [-7.266, -1.398, 7.068], [-2.422, 2.797, 7.068], [-6.661, -4.545, 7.068], [-4.844, 0.699, 7.068], [-1.817, -0.35, 7.068], [-7.872, 1.748, 7.068], [-4.239, -2.447, 7.068], [-3.028, 5.943, 7.068], [-5.45, 3.846, 7.068]]}}, {"contact_thickness": "5 planes", "contact_strains": [0.0059, 0.0059], "area_A2": 80.02, "weight": 0.5, "values": {"electron_barrier_eV": 0.499, "hole_barrier_eV": 1.554, "work_function_of_slab_underside_eV": 4.554, "vacuum_level_change_on_adding_sheet_eV": 0.41, "rigid_work_of_separation_J_per_m2": 2.836, "spacing_between_outer_planes_A": 1.984}, "largest_force_eV_per_A": 0.04, "structure_from_learned_potential": {"cell_A": [[-1.817, 9.439, 0.0], [-7.266, -6.293, 0.0], [0.0, 0.0, 29.033]], "symbols": ["Hf", "S", "S", "Hf", "S", "S", "Hf", "S", "S", "Hf", "S", "S", "Hf", "S", "S", "Hf", "S", "S", "Hf", "S", "S", "Hf", "Hf", "Hf", "Hf", "Hf", "Hf", "Hf", "Hf", "Hf", "Hf", "Hf", "Hf", "Hf", "Hf", "Hf", "Hf", "Hf", "Hf", "Hf", "Hf", "Hf", "Hf", "Hf", "Hf", "Hf", "Hf", "Hf", "Hf", "Hf", "Hf", "Hf", "Hf", "Hf", "Hf", "Hf", "Hf", "Hf", "Hf", "Hf", "Hf", "Hf", "Hf", "Hf", "Hf", "Hf"], "positions_A": [[-7.779, 3.26, 20.381], [-7.887, 5.195, 22.033], [-5.766, 4.241, 18.978], [-9.683, 6.29, 20.652], [-9.636, 8.392, 22.033], [-7.821, 7.051, 19.005], [-6.012, 6.19, 20.74], [-6.212, 8.382, 21.98], [-4.234, 7.33, 19.33], [-8.01, 9.458, 20.39], [-7.868, 11.537, 21.812], [-6.161, 10.209, 18.97], [-2.352, 6.377, 20.739], [-2.345, 8.537, 21.973], [-0.781, 7.564, 18.972], [-4.347, 9.454, 20.721], [-4.263, 11.569, 22.026], [-2.693, 10.595, 18.997], [-5.995, 12.443, 20.38], [-5.963, 14.54, 21.979], [-4.003, 13.82, 19.003], [-1.231, 6.179, 16.964], [-3.722, 4.165, 16.992], [-0.597, 3.148, 17.175], [-6.046, 2.1, 17.408], [-2.912, 1.088, 16.97], [0.079, -0.072, 16.992], [-5.426, -0.954, 16.989], [-4.237, 7.342, 16.886], [-6.744, 5.316, 16.966], [-7.266, -1.398, 14.528], [-2.422, 2.797, 14.528], [-6.661, -4.545, 14.528], [-4.844, 0.699, 14.528], [-1.817, -0.35, 14.528], [-7.872, 1.748, 14.528], [-4.239, -2.447, 14.528], [-3.028, 5.943, 14.528], [-5.45, 3.846, 14.528], [-1.211, 6.293, 11.99], [-3.633, 4.195, 11.99], [-0.606, 3.146, 11.99], [-6.055, 2.098, 11.99], [-3.028, 1.049, 11.99], [0.0, 0.0, 11.99], [-5.45, -1.049, 11.99], [-4.239, 7.342, 11.99], [-6.661, 5.244, 11.99], [-7.266, -1.398, 9.418], [-2.422, 2.797, 9.418], [-6.661, -4.545, 9.418], [-4.844, 0.699, 9.418], [-1.817, -0.35, 9.418], [-7.872, 1.748, 9.418], [-4.239, -2.447, 9.418], [-3.028, 5.943, 9.418], [-5.45, 3.846, 9.418], [-1.211, 6.293, 7.0], [-3.633, 4.195, 7.0], [-0.606, 3.146, 7.0], [-6.055, 2.098, 7.0], [-3.028, 1.049, 7.0], [0.0, 0.0, 7.0], [-5.45, -1.049, 7.0], [-4.239, 7.342, 7.0], [-6.661, 5.244, 7.0]]}, "structure_after_dft": {"cell_A": [[-1.817, 9.439, 0.0], [-7.266, -6.293, 0.0], [0.0, 0.0, 29.033]], "symbols": ["Hf", "S", "S", "Hf", "S", "S", "Hf", "S", "S", "Hf", "S", "S", "Hf", "S", "S", "Hf", "S", "S", "Hf", "S", "S", "Hf", "Hf", "Hf", "Hf", "Hf", "Hf", "Hf", "Hf", "Hf", "Hf", "Hf", "Hf", "Hf", "Hf", "Hf", "Hf", "Hf", "Hf", "Hf", "Hf", "Hf", "Hf", "Hf", "Hf", "Hf", "Hf", "Hf", "Hf", "Hf", "Hf", "Hf", "Hf", "Hf", "Hf", "Hf", "Hf", "Hf", "Hf", "Hf", "Hf", "Hf", "Hf", "Hf", "Hf", "Hf"], "positions_A": [[-7.669, 3.294, 20.201], [-7.912, 5.172, 21.934], [-5.658, 4.388, 18.939], [-9.691, 6.291, 20.629], [-9.609, 8.392, 21.931], [-7.813, 7.004, 18.95], [-5.954, 6.164, 20.781], [-6.29, 8.394, 21.915], [-4.242, 7.323, 19.338], [-8.106, 9.545, 20.2], [-7.871, 11.537, 21.697], [-6.094, 10.047, 18.925], [-2.364, 6.441, 20.771], [-2.305, 8.596, 21.913], [-0.974, 7.591, 18.93], [-4.399, 9.413, 20.752], [-4.28, 11.596, 21.93], [-2.741, 10.608, 18.945], [-6.026, 12.328, 20.2], [-5.936, 14.475, 21.925], [-3.977, 13.851, 18.949], [-1.191, 6.207, 16.908], [-3.738, 4.148, 16.966], [-0.604, 3.148, 17.137], [-6.055, 2.099, 17.48], [-2.96, 1.11, 16.91], [0.098, -0.065, 16.966], [-5.443, -0.933, 16.968], [-4.238, 7.348, 16.869], [-6.745, 5.271, 16.911], [-7.266, -1.398, 14.517], [-2.422, 2.797, 14.517], [-6.661, -4.545, 14.517], [-4.844, 0.699, 14.517], [-1.817, -0.35, 14.517], [-7.872, 1.748, 14.517], [-4.239, -2.447, 14.517], [-3.028, 5.943, 14.517], [-5.45, 3.846, 14.517], [-1.211, 6.293, 12.017], [-3.633, 4.195, 12.017], [-0.606, 3.146, 12.017], [-6.055, 2.098, 12.017], [-3.028, 1.049, 12.017], [0.0, 0.0, 12.017], [-5.45, -1.049, 12.017], [-4.239, 7.342, 12.017], [-6.661, 5.244, 12.017], [-7.266, -1.398, 9.456], [-2.422, 2.797, 9.456], [-6.661, -4.545, 9.456], [-4.844, 0.699, 9.456], [-1.817, -0.35, 9.456], [-7.872, 1.748, 9.456], [-4.239, -2.447, 9.456], [-3.028, 5.943, 9.456], [-5.45, 3.846, 9.456], [-1.211, 6.293, 7.098], [-3.633, 4.195, 7.098], [-0.606, 3.146, 7.098], [-6.055, 2.098, 7.098], [-3.028, 1.049, 7.098], [0.0, 0.0, 7.098], [-5.45, -1.049, 7.098], [-4.239, 7.342, 7.098], [-6.661, 5.244, 7.098]]}}], "notes_on_the_results": {"notes": ["in the first cell, the contact's top atoms have rearranged, by up to 0.47 Å over the learned potential's relaxation and DFT's, while the slab's underside was held flat, so the barriers and the step in the vacuum level include any change that this makes in the contact", "in the second cell, the contact's top atoms have rearranged, by up to 0.47 Å over the learned potential's relaxation and DFT's, while the slab's underside was held flat, so the barriers and the step in the vacuum level include any change that this makes in the contact", "a bond in the sheet has changed by over 10%, so the barriers only say where the free sheet's edges would lie"]}, "run_times": ["starting structure from the learned potential PET-MAD, 2 runs (57 to 66 atoms): 44 to 47 s each on 16 vCPUs (AMD EPYC, Intel Xeon).", "r²SCAN+rVV10 relaxation in our DFT code, 2 runs (57 to 66 atoms): 1,084 to 1,527 s each on 16 vCPUs (Intel Xeon).", "r²SCAN+rVV10 single point in our DFT code, 2 runs (57 to 66 atoms): 371 to 892 s each on 16 vCPUs (AMD EPYC, Intel Xeon).", "r²SCAN+rVV10 single points on the whole and its two parts in our DFT code, 2 runs (57 to 66 atoms): 183 to 240 s each on 16 vCPUs (AMD EPYC)."]}